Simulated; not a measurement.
{"formula": "Ca6Ga2Sb", "space_group": "Immm", "property": "Mössbauer parameters", "of": {"nucleus": "121Sb"}, "method": {"name": "r²SCAN", "program": "dft", "known_error": "In our tests its isomer shifts missed 16 measured ones by 0.5 mm/s on average, and its quadrupole couplings missed 83 measured ones of various elements, three of them Sb's, by 10% in the median."}, "notes": ["The parameters are for atoms at rest. Velocities are for the γ ray of 37.13 keV. The coupling is eQVzz, for the ground level's tabulated quadrupole moment Q of −543 mb (Stone, IAEA, INDC(NDS)-0833, 2021). A site's number counts its element's sites in the structure's order.", "The hyperfine field rests on the calculated magnetic order, leaves out its orbital and dipolar parts, and isn't given as a value. At Sb in Pd₂MnSb it was 15% too large (Phys. Rev. C 13, OSTI 7362589).", "The isomer shift is against InSb, from the density at the nucleus by a straight line that is fitted to the measured shifts of 16 sites. In our tests that line put InSb itself at +0.47 mm/s, and not at zero. How well it ranks similar crystals hasn't been tested.", "Spin–orbit coupling is left out, which can move the gradients at and beside Sb. In our tests it moved some heavy elements' by next to nothing, and Bi's in Bi₂Se₃ by over half.", "The gradients are those of the magnetic state, whose order, uneven filling of the orbitals or slight distortion can give a site a gradient or an asymmetry that the structure's symmetry forbids."], "caution": "Some of these results are doubtful; see the notes after them.", "structure": {"cell": {"a": 9.828, "b": 10.179, "c": 11.12}, "sites": [["Ca", "8l", 0, 0.2965, 0.2406], ["Ca", "8m", 0.1884, 0, 0.1663], ["Ca", "8n", 0.2739, 0.3186, 0], ["Ga", "4g", 0, 0.1561, 0], ["Ga", "4i", 0, 0, 0.3863], ["Sb", "2b", 0, 0.5, 0.5], ["Sb", "2d", 0.5, 0, 0.5]], "relaxed_in": "r²SCAN", "starting_structure": "a calculated one from the Alexandria database"}, "values": {"sites": {"Sb1": {"isomer_shift_mm_per_s": 0.81, "quadrupole_coupling_mm_per_s": 0.88, "Vzz_1e21_V_per_m2": -2.0, "asymmetry": 0.28, "Vzz_axis": "along a", "contact_hyperfine_field_T": null}, "Sb2": {"isomer_shift_mm_per_s": 0.55, "quadrupole_coupling_mm_per_s": 4.45, "Vzz_1e21_V_per_m2": -10.1, "asymmetry": 0.19, "Vzz_axis": "along a", "contact_hyperfine_field_T": null}}, "mean_isomer_shift_mm_per_s": 0.68}, "ground_state": {"method": "r²SCAN", "program": "dft", "energy_above_hull_meV_per_atom": 79, "magnetic_order": "ferromagnetic", "kind_of_order_is_decided_in_this_method": false}, "notes_on_the_results": {"notes": ["At Sb1 the calculation gives a contact hyperfine field of +4.3 T, counted as positive along the crystal's net spin moment.", "At Sb2, a coarser mesh of k-points changes the quadrupole coupling by 0.34 mm/s.", "At Sb2 the calculation gives a contact hyperfine field of −2.7 T, counted as positive along the crystal's net spin moment.", "By Löwdin's projections, Sb1's valence shell holds 1.66 s and 4.23 p electrons, of which the p orbital along the axis of Vzz holds 1.41 electrons, and the two across it 1.41 each on average; Sb2's valence shell holds 1.62 s and 4.02 p electrons, of which the p orbital along the axis of Vzz holds 1.43 electrons, and the two across it 1.30 each on average. These counts move charge from anions to cations, so they compare only between sites with like neighbours, and to about 0.03 electron. In our tests an imbalance of under 0.2 electron followed the gradient poorly. In a few test crystals an s electron was worth about −19 mm/s of shift, and a p electron +1.", "The remaining notes are on the crystal's structure and ground state.", "The magnetic order is undecided, since the lowest states are too close to rank with confidence. DFT often gives a metal weak moments that the real one lacks, so this one's may not be real."]}, "run_times": {"this_property": ["r²SCAN single point with electric field gradients, 2 runs (18 atoms, spin-polarised): 82 s (192 k-points) and 4.2 min (7×7×7 k-mesh) on 16 vCPUs (Intel Xeon).", "r²SCAN single point (18 atoms, 192 k-points, spin-polarised): 2.6 min on 16 vCPUs (Intel Xeon).", "Together these used 2.2 vCPU-hours."]}}